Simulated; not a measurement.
{"formula": "Ti4CuAu3", "space_group": "P4mm", "property": "optical response and colour of a metal", "method": {"name": "r²SCAN", "program": "dft", "known_error": "In our tests on 21 metals, its reflectance near 633 nm missed the measured one by 4 percentage points in the median, but by 19 to 28 in copper, TiN and AuAl₂, and in an earlier test by 38 in VN."}, "notes": ["The spectrum is that of independent particles, without local fields or spin–orbit coupling. The free electrons' damping isn't calculated, but taken as 0.1 eV. The transitions between bands are smeared by 0.1 eV, and their lifetimes, which would smooth peaks and dips, are left out.", "A reflectance is a flat surface's at normal incidence, and the colour is that of its mirror reflection in daylight. They and ε are means over polarisations. The film is free-standing and has that mean ε, and the sunlight is AM1.5G. The sphere is far smaller than the wavelength, and a value for a range is a mean over photon energy. The dip is the lowest clear local minimum from 390 to 750 nm, and its place is only rough.", "r²SCAN puts the filled d bands of Au too high, so any transitions from them begin too low, in a true metal by some tenths of an eV.", "The lowest plasmon is taken as the first energy at which ε₁ rises through zero with an ε₂ under 2, or under 5 if that zero is sharp. The strongest peak of energy loss can lie far higher. Over 8 eV ε₁ often grazes zero, so the plasmon can be many eV wide, and another zero could have counted. Its energy hasn't been tested against measurement."], "structure": {"cell": {"a": 4.63, "c": 6.047}, "sites": [["Ti", "1a", 0, 0, 0], ["Ti", "1b", 0.5, 0.5, 0.0077], ["Ti", "2c", 0.5, 0, 0.7306], ["Cu", "1a", 0, 0, 0.5021], ["Au", "1b", 0.5, 0.5, 0.5108], ["Au", "2c", 0.5, 0, 0.2405]], "relaxed_in": "r²SCAN", "starting_structure": "a calculated one from the Open Quantum Materials Database"}, "values": {"unscreened_plasma_energy_of_free_electrons_eV": 3.49, "least_unscreened_plasma_energy_over_polarisations_eV": 2.74, "polarisation_of_plasmon_and_onset": "across c", "lowest_plasmon_eV": 13.1, "interband_onset_eV": null, "reflectance_percent": {"450 nm": 45, "550 nm": 60, "633 nm": 58, "650 nm": 57}, "permittivity_at_633_nm": {"ε1": 5.1, "ε2": 29}, "dip_in_reflectance": {"wavelength_nm": 440, "reflectance_percent": 44}, "interband_ε2": {"0.5 eV": 11, "0.75 eV": 30, "1 eV": 33, "1.25 eV": 27, "1.5 eV": 26, "2 eV": 30, "3 eV": 18, "5 eV": 11}, "colour_CIELAB": {"L*": 81, "a*": -4, "b*": 11, "C*": 12}, "sunlight_absorbed_by_an_opaque_piece_percent": 44, "daylight_through_a_10_nm_film_percent": 18, "width_of_hyperbolic_range_eV": 0.0, "absorption_of_a_small_sphere_in_water_um2_per_um3": {"400 to 700 nm": 13, "700 to 1350 nm": 4.0}, "mean_interband_ε2_from_800_to_2500_nm": 27}, "ground_state": {"method": "r²SCAN", "program": "dft", "energy_above_hull_meV_per_atom": 18, "magnetic_order": "none"}, "notes_on_the_results": {"notes": ["The free electrons' plasma energy is 3.49 eV (3.8 across c and 2.7 along c). The plasmon is given for light polarised across c, where the crystal conducts best. That polarisation's ε₁ first rises through zero at 0.62 eV, but with an ε₂ of 24 that is too damped to count as a plasmon. The lowest zero that is sharp, or has little loss, is the plasmon at 13.10 eV.", "Up to 8 eV, the mean ε₂ of the transitions between bands has local peaks of 37 at 0.9 eV, 17 at 3.0 eV and 13 at 5.3 eV. For light polarised across c, the ε₂ of the transitions between bands is already over 1 at 0.3 eV, the lowest energy that is looked at, so no onset is given. A clear window, in which it stays under 1 just above the plasmon, is looked for only where the plasmon lies under 5 eV.", "Between 0.5 and 5 eV, a small sphere of it in water absorbs with its most prominent peak at 4.32 eV, where its cross-section for each volume is 50 μm² per μm³ and ε is −2.7 + 6.5i for the polarisation that absorbs most. The sphere's plasmon needs ε₁ near −3.5 and a small ε₂.", "From 2.01 eV to 2.67 eV, ε₁ is negative for one polarisation and positive for another, and that is the widest of several such stretches. But to count as hyperbolic it has to be larger in size than ε₂ in both, and no such range is 0.05 eV wide. Within that stretch it comes nearest at 2.08 eV, where ε is −2.4 + 28i across c and 2.9 + 31i along c."]}, "run_times": {"this_property": ["r²SCAN single point with independent-particle optics (8 atoms, 490 k-points, 245-point k-mesh for the optics, 123 bands, k·p interpolation between the k-points): 70 s on 4 vCPUs (AMD EPYC)."]}}